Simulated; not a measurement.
{"formula": "PtPaO5", "space_group": "C2/c", "property": "band gap", "method": {"name": "HSE06, without phonons or spin–orbit coupling, but for the values that name the coupling", "program": "dft", "known_error": "In our tests HSE06 closed several narrow gaps, of up to 0.3 eV, and an optical one of 0.75 eV. A zero can also be false where the real crystal has a lower symmetry."}, "notes": ["The calculation keeps the crystal's symmetry, so it could miss a gap that needs orbitals or charges to order, or atoms to pair.", "The remaining notes are on the crystal's structure and ground state.", "Few compounds of Pa have been made, so a missing competing phase is likelier than usual."], "structure": {"cell": {"a": 8.732, "b": 6.54, "c": 7.437, "beta": 114.75}, "sites": [["Pt", "4a", 0, 0, 0], ["Pa", "4e", 0, 0.4623, 0.25], ["O", "4e", 0, 0.0959, 0.25], ["O", "8f", 0.0114, 0.2989, 0.9674], ["O", "8f", 0.2432, 0.0257, 0.6252]], "relaxed_in": "r²SCAN", "starting_structure": "a calculated one from the Alexandria database"}, "values": {"band_gap_eV": 0.0, "band_gap_with_spin_orbit_eV": 0.0}, "ground_state": {"method": "r²SCAN", "program": "dft", "energy_above_hull_meV_per_atom": 123, "band_gap_eV": 0.0, "band_gap_with_spin_orbit_eV": 0.0, "magnetic_order": "none"}, "notes_on_the_results": {"notes": ["When HSE06 is made self-consistent with spin–orbit coupling, there is still no gap."]}, "run_times": {"this_property": ["HSE06 single point with band energies (14 atoms, 75 k-points, bands at 14 k-points): 4.4 min on 16 vCPUs (Intel Xeon).", "HSE06 single point (14 atoms, 75 k-points): 77 s on 16 vCPUs (Intel Xeon).", "r²SCAN+SOC single point with band energies (14 atoms, 144 k-points, with a search for the band edges over many further k-points): 29 s on 16 vCPUs (Intel Xeon).", "HSE06+SOC single point with band energies (14 atoms, 75 k-points, bands at 2 k-points): 6.8 min on 32 vCPUs (Intel Xeon).", "Together these used 5.3 vCPU-hours."]}}